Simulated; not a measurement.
{"formula": "Rb4Mg3H10", "space_group": "Cmce", "property": "point defect", "of": {"defect": "H vacancy", "site": ["H", "8f", 0, 0.2426, 0.3554]}, "method": {"name": "HSE06 supercell at one k-point, with the atoms held where r²SCAN left them after a search in PBEsol, and corrected for its size", "program": "VASP 6.6.1, with our DFT code for the band gap and the permittivities, and pydefect 0.10.1 for the correction", "known_error": "Seven anion vacancies' levels were 0.5 eV from measured ones on average."}, "notes": ["The remaining notes are on the crystal's structure and ground state.", "The gap in r²SCAN is typically 20 to 30% too narrow, by our tests."], "caution": "Some of these results are doubtful; see the notes after them.", "values": {"host_band_gap_eV": 4.46, "stable_charges": [1, 0, -1], "transition_levels": [{"charges": "+1/0", "above_valence_band_eV": 2.78, "below_conduction_band_eV": 1.68}, {"charges": "0/-1", "above_valence_band_eV": 3.83, "below_conduction_band_eV": 0.63}]}, "structure": {"cell": {"a": 6.004, "b": 14.091, "c": 13.393}, "sites": [["Rb", "8f", 0, 0.04, 0.3611], ["Rb", "8f", 0, 0.243, 0.1042], ["Mg", "4a", 0, 0, 0], ["Mg", "8f", 0, 0.1239, 0.844], ["H", "8e", 0.25, 0.3856, 0.25], ["H", "8f", 0, 0.0252, 0.1447], ["H", "8f", 0, 0.2426, 0.3554], ["H", "16g", 0.2135, 0.0988, 0.9616]], "relaxed_in": "r²SCAN", "starting_structure": "a calculated one from the Materials Project"}, "ground_state": {"method": "r²SCAN", "program": "our DFT code", "energy_above_hull_meV_per_atom": 0, "magnetic_order": "none"}, "notes_on_the_results": {"notes": ["Charges from +1 to −1 were calculated, in a supercell of 102 atoms whose images lie 11.4 Å apart. There, at one mean-value k-point, away from Γ, VASP relaxed seven defect structures with PBEsol, and then, with r²SCAN, the best at each charge that the defect held. A relaxation stops, often at its first step in the second functional, once it is predicted to gain under 4 meV more in the first or 8 meV in the second, and that gain is counted. One that runs out of steps may have up to 50 meV left. The size correction (after Kumagai and Oba) uses a static permittivity of 6.8 to 10.8 by axis. Of three sites it is on the one that is lowest at a charge of +1, by 0.13 and 0.20 eV in PBEsol. Its other charges were started only there, and on another site its levels may differ. Of the four sites that H has, only three were calculated.", "VASP then ran HSE06 on three of the defect's structures and on the perfect cell, with the atoms held. Those are the states that were stable in r²SCAN or might become so, and the hybrid hasn't tested any other charge. The valence-band top is the perfect cell's highest level, moved by r²SCAN's step from its k-point to the true top, and the gap of 4.5 eV is HSE06's by our DFT code.", "As the Fermi level rises through the gap, the defect's charge goes from +1 to 0, then −1. (+1/0) lies 2.78 eV above the valence-band top and 1.68 eV below the conduction-band bottom. (0/−1) lies 3.83 eV above the valence-band top and 0.63 eV below the conduction-band bottom.", "Counting from the valence-band top, the study from r²SCAN's energies, in the same gap, has (+1/0) at 2.71 eV; (0/−1) at 3.91 eV.", "At a charge of +1, its nearest Mg (at first 1.89 Å away) moves about 0.35 Å outwards. At a charge of 0, with one unpaired electron and 71% of the atoms' spin on four Rb and one Mg, its nearest Mg (at first 1.89 Å away) moves by under 0.05 Å on average. At a charge of −1, its nearest Mg (at first 1.89 Å away) moves about 0.35 Å inwards.", "HSE06 often makes so wide a gap too narrow, by a few tenths of an eV or, in the widest, by over 2 eV, so levels may lie further from one edge or both than is given, and one just inside the true gap may be missed."]}, "run_times": {"this_property": ["Our DFT code, r²SCAN single point (34 atoms, 16 k-points): 17 s on 4 vCPUs (Intel Xeon).", "Our DFT code, HSE06 single point with band energies (34 atoms, 12 k-points, bands at 4 k-points): 3.0 min on 16 vCPUs (Intel Xeon).", "Our DFT code, r²SCAN single point with band energies (34 atoms, 40 k-points, bands at 4 k-points): 16 s on 16 vCPUs (Intel Xeon).", "Our DFT code, r²SCAN DFPT Γ-point phonons, permittivity and Born charges with their ground state (34 atoms, 16 k-points, further k-points of its own for the field's response): 1.7 min on 16 vCPUs (Intel Xeon).", "pydefect, finite-size charge corrections, 8 runs: 2 to 3 s each on 4 vCPUs, summing to 18 s.", "Its runs, timed or not, include those on the perfect crystal, and the semilocal search for the defect's structures."]}}